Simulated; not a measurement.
{"conductor": "Al3Sc (L12)", "boundary": "Σ3 (112)[1-10] symmetric tilt boundary", "disorientation_deg": 60.0, "guest": "W in place of Al", "series": ["The resistance that guests add to the Σ3 (112)[1-10] symmetric tilt boundary of Al3Sc (L12)", "The resistance that W adds to conductors' grain boundaries"], "method": "Landauer transmission at zero bias between two semi-infinite perfect crystals, from plane-wave PAW DFT in our DFT code, in r²SCAN, PBEsol and LAK (the meta-GGA of Lebeda, Aschebrock and Kümmel), all on one structure. The junction's potential comes from a slab of 236 atoms, with about 15 Å or more of each crystal, k-points that span 38 Å or more, a Gaussian smearing of 0.1 eV and no search for lower electronic states. Each crystal's potential comes from a bulk run of its own. The plane waves fade out smoothly around 330 eV in r²SCAN, 330 eV in PBEsol and 570 eV in LAK. The conductance per area, G, is averaged over the electrons' energies at 300 K, with the atoms at rest, and is summed over 244 inequivalent k-points in r²SCAN, which the program refined. With G₁ and G₂ the perfect crystals' ballistic conductances, the specific resistance is 1/G − (1/G₁ + 1/G₂)/2, a formula that takes the arriving electrons' directions to be randomised. 1 fΩ m² is 10⁻¹⁵ Ω m². Those sizes and methods are of the cell with 1.22 guests per nm². The clean boundary has the same cutoffs, in its own repeat.", "structure_found_by": "The clean boundary is flat, ordered and at 0 K. 9,263 trials on interatomic potentials, ranked by the learned potential PET-MAD, proposed its forms, at the crystal's own composition. r²SCAN relaxed the best in a periodic bicrystal, whose boundaries are about 13 Å apart, and this is the lowest that ended soundly, or the simplest that ties with it. It was then set between two perfect crystals at r²SCAN's lattice, which were held at the offset of that bicrystal's grains, and r²SCAN relaxed the 19 Å between them again, in a slab with about 7 Å or more of each. At 0.61 guests per nm², a learned potential proposed the guest's sites, r²SCAN relaxed 7 of them, and the lowest sound one was taken. Each denser cell starts from that site in a smaller repeat, with no new search, so it needn't be the lowest form at its coverage, and whether it would form wasn't calculated. Every cell was relaxed as a bicrystal with guests at one of its two boundaries, whose grains could part and slide, and then between perfect crystals as the clean one was. The guests are an ordered array, and not a random one. The dilute guest had no moment over 0.1 μB, so no cell has spin.", "tests": "On 15 ordered grain boundaries in 11 conductors, 25 Å of each crystal in the slab changed the resistance by at most 0.5%. Relaxing a region about 10 Å thicker around each of those boundaries changed its resistance by at most 2%. As a second code, SIESTA with TBtrans repeated 200 of our smaller ordered boundaries in PBEsol, on the same structures and by the same formula. Of those, 95 had a guest, and 183 were drawn at random. It gave no result on 2 more. Our DFT code's whole resistance differed from SIESTA's by a median 1.3%, and by at most 20%. In seven null tests, in which the guest was the host's own atom in a shaken supercell, the resistance came within 1.5% of the clean boundary's, and our margin for a real change is twice that. Without the refined run, what the guests add in the main method moved by a median 0.2% of the clean boundary's resistance, and by at most 3%, in 51 cells of 19 cases. A null test at copper's coherent twin was then 3.6% off, so without that run the margin is 7% at a boundary that reflects under a tenth.", "lab_check": "We found no usable measurement of what a known amount of an impurity adds to a boundary's resistance. On elemental metals' clean boundaries this method missed its lab check, as in earlier studies, since real polycrystals resisted up to several times as much.", "the_dilute_site": {"about": "In r²SCAN, PBEsol and RPBE, on r²SCAN's structures, scaled to each method's lattice, at a fixed length and at 0 K. A negative energy favours the boundary over the guest's lowest such site in the bulk. In 20 tests, twice the area moved such an energy by about 0.04 eV on average (3 to 6% of the mean size), and by 0.2 eV at most. The lab check above isn't of these energies.", "sort": "in place of Al", "distance_from_the_boundary's_plane_A": 0.4, "segregation_energy_eV": {"r²SCAN": -0.69, "PBEsol": -0.5, "RPBE": -0.45}}, "by_coverage": [{"guests_per_nm2": 0.61, "guests'_spacing_along_their_rows_and_between_those_A": [13.6, 12.1], "doubts": ["Some of these results are doubtful; see the notes after them."], "results": {"r²SCAN": {"specific_resistance_fOhm_m2": 1.73, "conductance_per_fOhm_m2": 0.2849, "perfect_crystal's_ballistic_conductance_per_fOhm_m2": 0.562, "percent_of_channels_reflected": 49.3, "program's_estimate_of_the_k_sum's_error_in_the_conductance_percent": 0.7}, "PBEsol": {"specific_resistance_fOhm_m2": 1.7, "conductance_per_fOhm_m2": 0.288, "perfect_crystal's_ballistic_conductance_per_fOhm_m2": 0.564, "percent_of_channels_reflected": 48.9, "program's_estimate_of_the_k_sum's_error_in_the_conductance_percent": 0.8}, "LAK": {"specific_resistance_fOhm_m2": 1.74, "conductance_per_fOhm_m2": 0.2841, "perfect_crystal's_ballistic_conductance_per_fOhm_m2": 0.561, "percent_of_channels_reflected": 49.4, "program's_estimate_of_the_k_sum's_error_in_the_conductance_percent": 0.7}}, "clean_boundary's_specific_resistance_fOhm_m2": {"r²SCAN": 1.78, "PBEsol": 1.74, "LAK": 1.77}, "added_resistance_fOhm_m2": {"r²SCAN": -0.05, "PBEsol": -0.04, "LAK": -0.04}, "added_as_percent_of_the_clean": {"r²SCAN": -3, "PBEsol": -2, "LAK": -2}, "agreement": "The change is within our margin of 3% in every method.", "in_r²SCAN": {"guest's_neighbours_within_1.25_times_its_shortest_bonds_A": {"Al": [2.62, 2.62, 2.75, 2.76, 2.76, 2.76, 2.76], "Sc": [3.02, 3.02]}, "widening_over_the_clean_boundary_A": 0.02, "grains'_slide_from_the_start_A": 0.06, "largest_change_in_a_distance_under_3.5_A_from_the_start_A": 0.03, "guest's_Bader_charge_e": -2.6}, "notes_on_the_results": {"doubts": ["In r²SCAN and PBEsol and LAK this cell or the clean one lacks the second, refined self-consistent run, so their difference is less sure.", "In the transmission's longer slab r²SCAN leaves a force of 0.10 eV/Å on a relaxed atom."]}}, {"guests_per_nm2": 1.22, "guests'_spacing_along_their_rows_and_between_those_A": [7.1, 11.6], "doubts": ["Some of these results are doubtful; see the notes after them."], "results": {"r²SCAN": {"specific_resistance_fOhm_m2": 1.79, "conductance_per_fOhm_m2": 0.2797, "perfect_crystal's_ballistic_conductance_per_fOhm_m2": 0.561, "percent_of_channels_reflected": 50.2, "program's_estimate_of_the_k_sum's_error_in_the_conductance_percent": 0.8}, "PBEsol": {"specific_resistance_fOhm_m2": 1.77, "conductance_per_fOhm_m2": 0.2825, "perfect_crystal's_ballistic_conductance_per_fOhm_m2": 0.564, "percent_of_channels_reflected": 49.9, "program's_estimate_of_the_k_sum's_error_in_the_conductance_percent": 0.9}, "LAK": {"specific_resistance_fOhm_m2": 1.81, "conductance_per_fOhm_m2": 0.2786, "perfect_crystal's_ballistic_conductance_per_fOhm_m2": 0.56, "percent_of_channels_reflected": 50.3, "program's_estimate_of_the_k_sum's_error_in_the_conductance_percent": 0.8}}, "clean_boundary's_specific_resistance_fOhm_m2": {"r²SCAN": 1.78, "PBEsol": 1.74, "LAK": 1.77}, "added_resistance_fOhm_m2": {"r²SCAN": 0.02, "PBEsol": 0.03, "LAK": 0.03}, "added_as_percent_of_the_clean": {"r²SCAN": 1, "PBEsol": 2, "LAK": 2}, "agreement": "The change is within our margin of 3% in every method.", "in_r²SCAN": {"guest's_neighbours_within_1.25_times_its_shortest_bonds_A": {"Al": [2.63, 2.63, 2.77, 2.78, 2.78, 2.8, 2.8], "Sc": [3.0, 3.0]}, "widening_over_the_clean_boundary_A": 0.03, "grains'_slide_from_the_start_A": 0.19, "largest_change_in_a_distance_under_3.5_A_from_the_start_A": 0.1, "guest's_Bader_charge_e": -2.42}, "notes_on_the_results": {"doubts": ["In r²SCAN and PBEsol and LAK this cell or the clean one lacks the second, refined self-consistent run, so their difference is less sure.", "In the transmission's longer slab r²SCAN leaves a force of 0.10 eV/Å on a relaxed atom."]}}], "the_boundary": {"about": "In r²SCAN, for the clean boundary in the periodic bicrystal. A bond joins unlike atoms within 3.61 Å. An atom is disturbed if its neighbours lie, as a root mean square, over a tenth of the shortest bond from their places in either grain.", "lattice_constants_A": [4.087, 4.087, 4.087], "energy_J_m2": 0.94, "excess_volume_A3_per_A2": 0.29, "repeat's_area_A2": 81.8, "the_boundary's_plane_is": "no mirror or glide plane", "disturbed_atoms_per_nm2": 31.8, "net_bonds_missing_per_nm2": 4.9, "shortest_distances_A": {"bicrystal": {"Al–Al": 2.67, "Al–Sc": 2.76, "Sc–Sc": 3.05}, "bulk": {"Al–Al": 2.89, "Al–Sc": 2.89, "Sc–Sc": 4.09}}}, "structure_at_1.22_guests_per_nm2": {"guest's_place_among_the_atoms_between_counted_from_0": 44, "repeat_in_the_plane_A": [[11.5587, 0.0, 0.0], [0.0, 7.0782, 0.0]], "lower_crystal": {"fills_the_heights_below_A": 3.11, "vectors_A": [[5.7793, 0.0, 0.0], [0.0, 7.0782, 0.0], [-2.8897, 2.3594, 1.6684]], "atoms_A": [["Sc", 8.669, -0.102, 4.361], ["Al", 7.224, -0.102, 6.863], ["Al", 10.114, -0.102, 6.863], ["Al", 8.669, 2.257, 6.029]]}, "atoms_between_A": [["Al", 1.448, 2.261, 3.524], ["Al", 4.33, 2.262, 3.521], ["Al", 7.229, 2.262, 3.521], ["Al", 10.111, 2.261, 3.524], ["Al", 0.0, 6.97, 4.367], ["Al", 5.78, 6.968, 4.363], ["Sc", 8.67, 6.974, 4.36], ["Sc", 2.889, 6.974, 4.36], ["Al", 10.118, 4.617, 5.208], ["Al", 1.441, 4.617, 5.208], ["Al", 4.337, 4.618, 5.205], ["Al", 7.222, 4.618, 5.205], ["Al", 8.67, 2.26, 6.019], ["Al", 2.89, 2.26, 6.019], ["Sc", 5.78, 2.248, 6.014], ["Sc", 0.0, 2.25, 6.03], ["Al", 4.337, 6.96, 6.86], ["Al", 7.222, 6.96, 6.86], ["Al", 10.116, 6.958, 6.868], ["Al", 1.444, 6.958, 6.868], ["Al", 5.78, 4.606, 7.717], ["Al", 0.0, 4.608, 7.738], ["Sc", 2.892, 4.612, 7.749], ["Sc", 8.668, 4.612, 7.749], ["Al", 7.217, 2.241, 8.489], ["Al", 4.342, 2.242, 8.489], ["Al", 10.122, 2.24, 8.512], ["Al", 1.437, 2.24, 8.512], ["Sc", 5.78, 6.975, 9.363], ["Al", 8.672, 6.953, 9.377], ["Al", 2.888, 6.953, 9.377], ["Sc", 0.0, 6.964, 9.369], ["Al", 7.25, 4.655, 10.279], ["Al", 4.31, 4.655, 10.279], ["Al", 1.458, 4.653, 10.325], ["Al", 10.101, 4.653, 10.325], ["Sc", 8.656, 2.249, 10.907], ["Sc", 2.904, 2.249, 10.907], ["Al", 5.78, 2.307, 10.932], ["Al", 0.0, 2.29, 10.971], ["Al", 1.522, 6.953, 11.898], ["Al", 10.037, 6.953, 11.898], ["Al", 4.327, 6.922, 11.932], ["Al", 7.232, 6.922, 11.932], ["W", 5.78, 4.612, 12.462], ["Sc", 0.0, 4.714, 12.914], ["Al", 7.171, 2.317, 13.25], ["Al", 4.389, 2.317, 13.25], ["Al", 10.09, 2.263, 13.261], ["Al", 1.469, 2.263, 13.261], ["Sc", 8.535, 4.731, 13.641], ["Sc", 3.025, 4.731, 13.641], ["Al", 10.161, 6.98, 14.62], ["Al", 1.399, 6.98, 14.62], ["Al", 4.418, 7.011, 14.659], ["Al", 7.141, 7.011, 14.659], ["Al", 2.908, 2.337, 15.567], ["Al", 8.652, 2.337, 15.567], ["Sc", 0.0, 2.28, 15.617], ["Sc", 5.78, 2.318, 15.636], ["Al", 10.142, 4.687, 16.186], ["Al", 1.418, 4.687, 16.186], ["Al", 4.331, 4.673, 16.321], ["Al", 7.229, 4.673, 16.321], ["Sc", 2.895, 6.996, 17.163], ["Sc", 8.664, 6.996, 17.164], ["Al", 0.0, 6.986, 17.153], ["Al", 5.78, 6.996, 17.184], ["Al", 10.105, 2.282, 18.023], ["Al", 1.454, 2.282, 18.023], ["Al", 4.33, 2.277, 18.046], ["Al", 7.229, 2.277, 18.046], ["Sc", 0.0, 4.644, 18.791], ["Al", 2.886, 4.644, 18.817], ["Al", 8.673, 4.644, 18.817], ["Sc", 5.78, 4.651, 18.833], ["Al", 4.329, 6.997, 19.689], ["Al", 1.447, 6.989, 19.675], ["Al", 10.112, 6.989, 19.675], ["Al", 7.23, 6.997, 19.689], ["Al", 5.78, 2.288, 20.529], ["Al", 0.0, 2.291, 20.519], ["Sc", 8.673, 2.284, 20.512], ["Sc", 2.887, 2.284, 20.512], ["Al", 7.233, 4.65, 21.345], ["Al", 4.326, 4.65, 21.345], ["Al", 1.447, 4.649, 21.342], ["Al", 10.112, 4.649, 21.342], ["Al", 8.67, 7.007, 22.185], ["Al", 2.889, 7.007, 22.185], ["Sc", 0.0, 7.005, 22.181], ["Sc", 5.78, 7.006, 22.185]], "upper_crystal": {"fills_the_heights_above_A": 22.609, "vectors_A": [[-5.7793, 0.0, 0.0], [0.0, -7.0782, 0.0], [2.8897, -2.3594, 1.6684]], "atoms_A": [["Sc", 5.78, 4.656, 18.855], ["Al", 7.224, 4.656, 21.358], ["Al", 4.335, 4.656, 21.358], ["Al", 5.78, 2.297, 20.524]]}}, "run_times": ["r²SCAN relaxation between two leads, in our DFT code (156 atoms): 12 s on one H200.", "r²SCAN relaxation of a bicrystal and its third vector, in our DFT code, 4 runs (120 to 240 atoms): 41 to 144 s each on 32 vCPUs (AMD EPYC, AMD EPYC 9755, Intel Xeon).", "r²SCAN relaxation between two leads, in our DFT code, 2 runs (156 to 312 atoms): 100 to 207 s each on 32 vCPUs (AMD EPYC, AMD EPYC 9755).", "r²SCAN transmission in our DFT code (472 atoms): 373 s on one H100.", "PBEsol transmission in our DFT code, 2 runs (236 to 472 atoms): 114 to 384 s each on one H100.", "LAK transmission in our DFT code (472 atoms): 3,362 s on one H100.", "r²SCAN transmission in our DFT code, 2 runs (236 atoms): 1,152 to 1,796 s each on 32 vCPUs (AMD EPYC, Intel Xeon).", "LAK transmission in our DFT code, 2 runs (236 atoms): 2,764 to 3,196 s each on 32 vCPUs (AMD EPYC, AMD EPYC 9755).", "PBEsol transmission in our DFT code (236 atoms): 1,262 s on 32 vCPUs (AMD EPYC)."]}